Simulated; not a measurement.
{"formula": "Mg3(BO3)2", "space_group": "Pnnm", "property": "point defect", "of": {"defect": "interstitial O"}, "method": {"name": "DD-RSH-CAM supercell at one k-point, with the atoms held where r²SCAN left them after a search in PBEsol, and corrected for its size", "program": "VASP 6.6.1, with our DFT code for the band gap and the permittivities, and pydefect 0.10.1 for the correction"}, "notes": ["Charges from +2 to −2 were calculated, in a supercell of 88 atoms whose images lie 10.0 Å apart. There, at one mean-value k-point, away from Γ, VASP relaxed 15 defect structures with PBEsol, and then, with r²SCAN, the best at each charge that the defect held. A relaxation stops, often at its first step in the second functional, once it is predicted to gain under 4 meV more in the first or 8 meV in the second, and that gain is counted. One that runs out of steps may have up to 50 meV left. The size correction (after Kumagai and Oba) uses a static permittivity of 7.0 to 7.4 by axis.", "Each charge's spin was chosen at a k-point that splits degenerate levels, and in PBEsol unless another came close there, so a higher one may be the true one. Only its likeliest places were calculated, so a lower one may have been missed. Only the nearest neighbours are listed, so longer bonds may be left out.", "In our tests on nine oxides of Zn, Cd or main-group metals, DD-RSH-CAM's gap was always wider than the measured one, by 0.7 eV on average. So this gap may be too wide, and levels may lie nearer one edge or both than is given.", "The remaining notes are on the crystal's structure and ground state.", "The gap in r²SCAN is typically 20 to 30% too narrow, by our tests."], "caution": "Some of these results are doubtful; see the notes after them.", "structure": {"cell": {"a": 4.499, "b": 5.39, "c": 8.411}, "sites": [["Mg", "2a", 0, 0, 0], ["Mg", "4f", 0, 0.5, 0.1867], ["B", "4g", 0.4539, 0.2555, 0], ["O", "4g", 0.2508, 0.6793, 0], ["O", "8h", 0.2019, 0.7044, 0.3609]], "relaxed_in": "r²SCAN", "starting_structure": "a measured one from the Crystallography Open Database"}, "values": {"host_band_gap_eV": 9.7, "stable_charges": [1, 0, -2], "further_charges_may_be_stable": true, "transition_levels": [{"charges": "+1/0", "above_valence_band_eV": 2.45, "below_conduction_band_eV": 7.25}, {"charges": "0/-2", "above_valence_band_eV": 5.08, "below_conduction_band_eV": 4.62}]}, "ground_state": {"method": "r²SCAN", "program": "our DFT code", "energy_above_hull_meV_per_atom": 0, "magnetic_order": "none"}, "notes_on_the_results": {"notes": ["VASP then ran DD-RSH-CAM on five of the defect's structures and on the perfect cell, with the atoms held. Those are the states that were stable in r²SCAN or might become so, and the hybrid hasn't tested any other charge. The valence-band top is the perfect cell's highest level, moved by r²SCAN's step from its k-point to the true top, and the gap of 9.7 eV is DD-RSH-CAM's by our DFT code. DD-RSH-CAM's share of exact exchange falls from 100% at short range to 36% at long range, which is the inverse of the crystal's electronic permittivity, and is half way between at 0.3 Å.", "As the Fermi level rises through the gap, the defect's charge goes from +1 to 0, then −2. (+1/0) lies 2.45 eV above the valence-band top and 7.25 eV below the conduction-band bottom. (0/−2) lies 5.08 eV above the valence-band top and 4.62 eV below the conduction-band bottom. It takes more than one electron at once, but there the charge −1 lies 0.03 eV higher, so near that a negative U isn't shown.", "Counting from the valence-band top, the study from r²SCAN's energies, in HSE06's gap of 7.3 eV, has (+1/0) at 1.15 eV; (0/−2) at 3.49 eV. That puts (+1/0) 6.12 eV and (0/−2) 3.78 eV below HSE06's conduction-band bottom.", "At a charge of −2, it has 2 B at 1.42 to 1.54 Å and 2 Mg at 1.88 to 2.10 Å, and 2 O atoms have moved 0.7 Å away from it. At a charge of 0, it has 1 O at 1.48 Å. At a charge of +1, with one unpaired electron and 70% of the atoms' spin on one O, it has 1 O at 1.39 Å.", "At a charge of +1, DD-RSH-CAM leaves a force of 3.5 eV/Å, net of any in the perfect cell, on an atom, so that state might gain up to some tenths of an eV by relaxing."], "on_the_method": {"known_error": "This sort of defect wasn't checked systematically, but donors' levels deeper than 0.1 eV were 0.4 eV from measured ones on average, and anion vacancies' 0.2 eV."}}, "run_times": {"this_property": ["Our DFT code, r²SCAN DFPT permittivity and Born charges with their ground state (22 atoms, 48 k-points, further k-points of its own for the field's response): 13 s on 16 vCPUs (AMD EPYC).", "Our DFT code, RPA@r²SCAN dielectric matrix at one q-point with its ground state (22 atoms, 4 k-points, 851 empty bands, 150 eV screening cutoff): 34 s on 16 vCPUs (AMD EPYC).", "Our DFT code, DD-RSH-CAM single point (22 atoms, 32 k-points): 39 s on 16 vCPUs (AMD EPYC).", "Our DFT code, DD-RSH-CAM's screened stand-in single point with band energies (22 atoms, 32 k-points, bands at 1 k-point): 47 s on 16 vCPUs (AMD EPYC).", "Our DFT code, r²SCAN single point (22 atoms, 48 k-points): 7 s on 4 vCPUs (AMD EPYC).", "Our DFT code, HSE06 single point with band energies (22 atoms, 32 k-points, bands at 1 k-point): 38 s on 16 vCPUs (AMD EPYC).", "Our DFT code, r²SCAN single point with band energies (22 atoms, 108 k-points, bands at 4 k-points): 11 s on 4 vCPUs (AMD EPYC).", "Our DFT code, r²SCAN DFPT Γ-point phonons, permittivity and Born charges with their ground state (22 atoms, 48 k-points, further k-points of its own for the field's response): 25 s on 16 vCPUs (AMD EPYC).", "pydefect, finite-size charge corrections, 18 runs: 2 to 4 s each on 4 vCPUs, summing to 46 s.", "Its runs, timed or not, include those on the perfect crystal, and the semilocal search for the defect's structures."]}}